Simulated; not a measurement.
{"formula": "V13Mo3", "space_group": "Amm2", "property": "optical response and colour of a metal", "method": {"name": "r²SCAN", "program": "dft", "known_error": "In our tests on 21 metals, its reflectance near 633 nm missed the measured one by 4 percentage points in the median, but by 19 to 28 in copper, TiN and AuAl₂, and in an earlier test by 38 in VN."}, "notes": ["The spectrum is that of independent particles, without local fields or spin–orbit coupling. The free electrons' damping isn't calculated, but taken as 0.1 eV. The transitions between bands are smeared by 0.1 eV, and their lifetimes, which would smooth peaks and dips, are left out.", "A reflectance is a flat surface's at normal incidence, and the colour is that of its mirror reflection in daylight. They and ε are means over polarisations. The film is free-standing and has that mean ε, and the sunlight is AM1.5G. The sphere is far smaller than the wavelength, and a value for a range is a mean over photon energy. The dip is the lowest clear local minimum from 390 to 750 nm, and its place is only rough.", "The lowest plasmon is taken as the first energy at which ε₁ rises through zero with an ε₂ under 2, or under 5 if that zero is sharp. The strongest peak of energy loss can lie far higher. Over 8 eV ε₁ often grazes zero, so the plasmon can be many eV wide, and another zero could have counted. Its energy hasn't been tested against measurement."], "structure": {"cell": {"a": 6.033, "b": 8.268, "c": 8.766}, "sites": [["V", "2a", 0, 0, 0], ["V", "2a", 0, 0, 0.4896], ["V", "2b", 0.5, 0, 0.4907], ["V", "4c", 0.2487, 0, 0.2489], ["V", "4d", 0, 0.2518, 0.2455], ["V", "4e", 0.5, 0.2479, 0.7463], ["V", "8f", 0.2493, 0.2486, 0.9955], ["Mo", "2b", 0.5, 0, 0.0012], ["Mo", "4c", 0.2492, 0, 0.7428]], "relaxed_in": "r²SCAN", "starting_structure": "a calculated one from the Alexandria database"}, "values": {"unscreened_plasma_energy_of_free_electrons_eV": 6.36, "least_unscreened_plasma_energy_over_polarisations_eV": 6.3, "polarisation_of_plasmon_and_onset": "none, as they are those of the mean ε", "lowest_plasmon_eV": 10.9, "interband_onset_eV": null, "reflectance_percent": {"450 nm": 53, "550 nm": 57, "633 nm": 58, "650 nm": 59}, "permittivity_at_633_nm": {"ε1": -0.79, "ε2": 26}, "dip_in_reflectance": {"wavelength_nm": 430, "reflectance_percent": 53}, "interband_ε2": {"0.5 eV": 71, "0.75 eV": 30, "1 eV": 23, "1.25 eV": 23, "1.5 eV": 24, "2 eV": 25, "3 eV": 22, "5 eV": 11}, "plasmonic_quality_−ε1/ε2_at_633_nm": 0.03, "colour_CIELAB": {"L*": 80, "a*": -1, "b*": 4, "C*": 4}, "sunlight_absorbed_by_an_opaque_piece_percent": 35, "daylight_through_a_10_nm_film_percent": 17, "width_of_hyperbolic_range_eV": 0.0, "absorption_of_a_small_sphere_in_water_um2_per_um3": {"400 to 700 nm": 11, "700 to 1350 nm": 4.7}, "mean_interband_ε2_from_800_to_2500_nm": 30}, "ground_state": {"method": "r²SCAN", "program": "dft", "energy_above_hull_meV_per_atom": 19, "magnetic_order": "none"}, "notes_on_the_results": {"notes": ["The free electrons' plasma energy is 6.36 eV (6.4 along a, 6.3 along b and 6.3 along c). The mean ε₁ first rises through zero at 2.55 eV, but with an ε₂ of 22 that is too damped to count as a plasmon. The lowest zero that is sharp, or has little loss, is the plasmon at 10.90 eV.", "Up to 8 eV, the mean ε₂ of the transitions between bands has local peaks of 29 at 3.7 eV and 4.8 at 7.4 eV. It is already over 1 at 0.3 eV, the lowest energy that is looked at, so no onset is given. A clear window, in which it stays under 1 just above the plasmon, is looked for only where the plasmon lies under 5 eV.", "At 633 nm, by axis, ε is −2.0 + 26i along a, 0.19 + 30i along b and −0.54 + 23i along c. Depending on the polarisation, it reflects 59% along a, 60% along b and 56% along c, a contrast of 3 points by the unrounded values.", "The absorption of a small sphere of it in water has no strong, clear peak between 0.5 and 5 eV, but rises to 30 μm² per μm³ by 5 eV. The sphere's plasmon needs ε₁ near −3.5 and a small ε₂.", "From 1.63 eV to 2.70 eV, ε₁ is negative for one polarisation and positive for another, and that is the widest of several such stretches. But to count as hyperbolic it has to be larger in size than ε₂ in both, and no such range is 0.05 eV wide. Within that stretch it comes nearest at 2.55 eV, where ε is 0.10 + 21i along a, −1.1 + 24i along b and 0.96 + 21i along c.", "The remaining notes are on the crystal's structure and ground state.", "Another structure of this formula, one built by analogy with a form of V₁₃Ga₃, in space group Amm2 too but with its atoms arranged differently, lies 10 meV per atom below the crystal."]}, "run_times": {"this_property": ["r²SCAN single point with independent-particle optics (16 atoms, 288 k-points, 144-point k-mesh for the optics, 260 bands, k·p interpolation between the k-points): 7.8 min on 4 vCPUs (Intel Xeon)."]}}